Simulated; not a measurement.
{"film": "amorphous In–Ga–Zn oxide (In:Ga:Zn = 4:2:3)", "defect": "one added H", "method": "Plane-wave PAW DFT in VASP 6.6.1, with the potentials In_d, Ga_d_GW, Zn, O and H, at 450 eV, in a periodic amorphous cell of about 72 metal atoms, made self-consistent at the one k-point (¼, ¼, ¼). Each run begins with a rough one in PBEsol, which in a charged cell gives a BRMIX warning, as it starts from neutral atoms. Every run is a single point at a structure that r²SCAN relaxed in our DFT code, in a cell that a learned potential had quenched. A defect's structure is a minimum from a search about one site. It needn't be the lowest there, nor its charge the stable one. The cell has one defect for about 100 O, and a uniform background cancels any charge. Its O are matched to the perfect film's by the least movement, which also names any vacant site, and a distance from the defect is from the nearest of that site and its H. r²SCAN and LAK are meta-GGAs, and HSE06 is a screened hybrid. A shift is a core electron's binding energy, as XPS sees it, less its element's mean in the perfect cell. An initial-state shift has no hole, and is that of the depth of r²SCAN's 1s level, for the metals too. A shift with the hole comes from the cost in total energy of taking an electron from one atom's O 1s, In 3d, Ga 2p or Zn 2p shell and out of the cell, while the valence electrons relax, without spin, and the atoms and the other core electrons are held. That cost less the 1s level's depth is set against its mean over eight O, or two atoms of that metal, drawn at random from the perfect cell, and the difference is added to the initial-state shift. A defect's cell is aligned with the perfect one on the levels of the half of the atoms that lie furthest from the defect. The atoms described are any hydroxyl's O, the nearest metal to any H on metal and, where electrons are trapped, the nearby metal or pair of metals whose spheres gain most s electrons in r²SCAN. Beside an H, those must also match the metals that hold the electrons in our DFT code. If that leaves no O or no metal, the most changed one is added, which is that within 4 Å whose 1s level the defect moves most, up or down. In, Ga and Zn count as bonded to O within 2.65, 2.35 and 2.5 Å, and to H within 2.45, 2.2 and 2.25, and H to O within 1.3.", "film's_making": "The film is modelled by 6 cubic, periodic and stoichiometric cells of 168 atoms, with no surface and no hydrogen of their own. A learned potential cooled each from a melt, at 10 K/ps from 1,900 to 700 K, at no pressure. 2 more of this film's cells were dropped for beginning to crystallise. r²SCAN relaxed the cells to zero pressure, though a cube keeps a shear stress of about 1 GPa, and aged them: it put a vacancy (neutral, and +2) or a proton at each O, or a hydride beside each metal atom, relaxed, undid that and relaxed again, and kept any form that was over 0.04 eV lower with no O–O or metal–metal bond. A wider search can still find lower ones. A sputtered or ALD film isn't made so, and its structure may differ.", "known_errors": "An initial-state shift can have the wrong sign beside a defect: in our first 450 or so defects, r²SCAN's hole added 0.4 to 1.0 eV at a hydroxyl, and took 0.3 to 1.0 eV from a metal with trapped electrons, 0.2 ± 0.1 from a hydride's metal and 0.1 ± 0.2 from an O beside a vacancy. Beside a charged defect that was alone, with no free carriers, the shifts would be roughly 0.2 eV higher for each positive charge and lower for each negative one, which can be 100% of them, and that isn't added. The few drawn atoms leave the zero of the shifts with a hole unsure by about 0.04 eV, or 8% of a shift of 0.5 eV. In five defects' cells, a cutoff of 600 eV or four k-points moved r²SCAN's shifts by at most 0.01 eV, or 2% of their mean size. Between gases, such shifts were within about 5% of those of PySCF with all electrons, though each metal had only two or three gases. No larger cell was tried, and no second code has repeated a film.", "lab_check": "Against hydroxyls' measured O 1s shifts in eight crystalline hydroxides and oxyhydroxides, r²SCAN's were 14% (0.16 eV) off on average, mostly too small, which passes our bar of 25%. LAK's and HSE06's were 12% off. In amorphous InGaZnO₄, ZnGa₂O₄ and ZnAl₂O₄, seven separations of O 1s from a metal's line, less the same in that metal's own oxide, were 92% (0.23 eV) off in r²SCAN, which misses that bar, though the sources themselves scatter by 0.1 to 0.3 eV. The shifts of metal–metal bonds in GaSe and InSe had the right sign and were 33% too small, but are too few for a test. No shift at a vacancy or a hydride was checked.", "series": "XPS shifts: added H atoms in amorphous In–Ga–Zn oxide (In:Ga:Zn = 4:2:3)", "cell": {"name": "cell 3, site 149", "atoms_with_no_defect": "In32 Ga16 Zn24 O96", "side_Å": 13.0, "film's_density_g/cm³": 6.04}, "charge": "−1", "hydrogen_is": "H on metal", "atoms_within_4_Å_of_the_defect_or_described_below,_by_their_numbers_in_this_cell,_xyz_in_Å": "H 168: 0.00 0.00 0.00; Zn 69: 0.72 0.23 -1.52; Zn 60: -0.07 1.25 1.23; In 14: -1.53 -1.45 1.12; O 103: -1.48 2.20 0.33; O 108: 0.37 -2.37 1.37; O 96: -1.44 -2.21 -0.83; O 83: -0.99 0.09 2.62; O 135: 1.60 -1.44 -1.94; O 149: 1.79 1.84 -1.35; In 5: 2.23 -1.54 1.66; O 92: 1.48 2.30 1.63; Ga 44: -2.92 1.24 -0.32; In 8: 0.59 -3.03 -0.82; O 137: 3.28 -0.19 0.39; O 121: -2.68 0.46 -1.97; O 165: -3.30 -0.08 0.96; O 166: 0.29 0.86 -3.38; In 19: 3.22 2.00 0.32; Zn 55: -1.34 1.99 -3.08; O 146: 1.97 -0.31 3.37; O 75: 2.58 -2.96 0.04", "about_this_form": ["This form came from a search for H on metal, which usually isn't the lowest at this charge: in r²SCAN a hydroxyl beside a metal–metal bond is often lower.", "The film doesn't go back once this defect is undone, so its changes include a lasting rearrangement."], "atoms": [{"line": "O 1s of atom 108", "is": "the most changed O within 4 Å", "neighbours_(and_how_many_O_each_metal_has)": "In at 2.06 Å (5 O), Zn at 2.07 Å (4 O), In at 2.13 Å (5 O), In at 2.30 Å (6 O)", "from_the_defect_Å": 2.76, "in_the_perfect_film": "Zn at 2.06 Å (4 O), Zn at 2.06 Å (4 O), In at 2.16 Å (5 O), In at 2.20 Å (5 O)", "moved_from_there_Å": 2.03, "initial-state_shift_in_r²SCAN_eV": -0.17, "of_which_the_change_from_the_perfect_film_eV": -0.75, "shift_with_the_hole_eV": {"r²SCAN": -0.38, "LAK": -0.4, "HSE06": -0.38}}, {"line": "Zn 2p of atom 69", "is": "the nearest metal to an H on metal", "neighbours": "O at 1.94, 1.94 and 2.01 Å; H at 1.70 Å; nearest metal In at 2.97 Å", "from_the_defect_Å": 1.7, "in_the_perfect_film": "O at 1.94, 1.95, 2.04 and 2.06 Å; nearest metal In at 2.97 Å", "moved_from_there_Å": 0.18, "initial-state_shift_in_r²SCAN_eV": 0.48, "of_which_the_change_from_the_perfect_film_eV": 0.27, "shift_with_the_hole_eV": {"r²SCAN": 0.15, "LAK": 0.15, "HSE06": 0.18}}], "other_atoms_within_4_Å": {"columns": "the atom (and its neighbours), its distance from the defect in Å, its initial-state shift in r²SCAN, and the change in that from the perfect film, in eV", "rows": ["Zn 60 (3 O and 1 H, was 4 O) 1.75 0.76 0.46", "In 14 (5 O and 1 H, was 5 O) 2.39 0.03 -0.37", "O 103 (InGaZn) 2.67 0.01 -0.14", "O 96 (In3Zn) 2.76 -0.02 -0.16", "O 83 (In2Zn2) 2.80 0.50 0.15", "O 135 (In3Zn) 2.89 -0.02 -0.04", "O 149 (In3Zn) 2.90 -0.39 -0.16", "In 5 (5 O) 3.18 -0.03 -0.22", "O 92 (In3Zn) 3.19 0.27 0.07", "Ga 44 (4 O) 3.19 0.24 -0.03", "In 8 (6 O, was 5 O) 3.20 -0.04 -0.22", "O 137 (In3) 3.31 0.01 0.11", "O 121 (In2GaZn) 3.35 0.23 0.04", "O 165 (InGa2Zn) 3.43 1.06 0.00", "O 166 (In2Zn2) 3.50 -0.06 0.04", "In 19 (6 O) 3.80 -0.33 -0.12", "Zn 55 (5 O) 3.90 0.06 0.08", "O 146 (In3Ga) 3.91 0.38 0.07", "O 75 (In4) 3.93 -0.12 -0.37"]}, "initial-state_shifts_in_r²SCAN_of_the_cell's_96_O": {"mean_change_from_the_perfect_film_of_the_13_within_4_Å_eV": -0.09, "greatest_eV": {"here": 1.06, "at_the_same_sites_in_the_perfect_film": 1.06}, "number_over_+0.8_eV": {"here": 2, "at_the_same_sites_in_the_perfect_film": 2}}, "rough_addition_to_the_shifts_beside_the_defect_if_it_were_alone,_with_no_background_or_free_carriers,_as_a_point_charge_in_the_film's_calculated_static_permittivity_eV": -0.2, "mean_seconds_for_one_hole_on_16_vCPUs,_with_the_last_two_starting_from_r²SCAN's_orbitals": {"the start in PBEsol": 357, "r²SCAN": 637, "LAK": 785, "HSE06": 3342}, "run_times": ["r²SCAN ground state, with core levels and field gradients, in VASP, 2 runs (168 to 169 atoms): 706 to 767 s each on 16 vCPUs (AMD EPYC).", "single points with a core hole in r²SCAN, then LAK, then HSE06, in VASP, 2 runs (169 atoms): 5,006 to 5,241 s each on 16 vCPUs (AMD EPYC, Intel Xeon).", "LAK ground state, with core levels and field gradients, in VASP (169 atoms): 868 s on 16 vCPUs (AMD EPYC).", "HSE06 ground state, with core levels and field gradients, in VASP (169 atoms): 3,052 s on 16 vCPUs (Intel Xeon)."]}